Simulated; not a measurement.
{"formula": "Rb2TlBiO4", "space_group": "I-4", "property": "electric field gradients and quadrupole couplings", "method": {"name": "r²SCAN", "program": "dft", "known_error": "In our tests on 74 crystals, 83 quadrupole couplings of various elements lay typically 10% from the measured ones, and within 25% four times in five, though small ones can be far off."}, "notes": ["The gradients are for atoms at rest. Vzz is the tensor's principal value of largest size. A coupling is the size of eQVzz/h, for the isotope's tabulated quadrupole moment Q (Stone, IAEA, INDC(NDS)-0833, 2021, and for Bi arXiv:2503.19488). A site's number counts its element's sites in the structure's order. The gradients are calculated with harder PAW data than usual, which can change the gradients at elements other than Bi by about a tenth.", "Spin–orbit coupling is left out, which can move the gradients at and beside Tl and Bi. In our tests it moved some heavy elements' by next to nothing, and Bi's in Bi₂Se₃ by over half.", "The remaining notes are on the crystal's structure and ground state.", "The gap in r²SCAN is typically 20 to 30% too narrow, by our tests.", "With spin–orbit coupling a gap in r²SCAN is usually too narrow, so it needn't be nearer the real one than the gap without."], "structure": {"cell": {"a": 6.407, "c": 8.413}, "sites": [["Rb", "2a", 0, 0, 0], ["Rb", "2c", 0, 0.5, 0.25], ["Tl", "2b", 0, 0, 0.5], ["Bi", "2d", 0, 0.5, 0.75], ["O", "8g", 0.1649, 0.2491, 0.6218]], "relaxed_in": "r²SCAN", "starting_structure": "a calculated one from the Alexandria database"}, "values": {"sites": {"Rb1": {"Vzz_1e21_V_per_m2": 5.87, "asymmetry": 0.0, "isotope": "87Rb", "quadrupole_coupling_size_MHz": 18.9, "highest_NQR_line_MHz": 9.47}, "Rb2": {"Vzz_1e21_V_per_m2": 4.95, "asymmetry": 0.0, "isotope": "87Rb", "quadrupole_coupling_size_MHz": 16.0, "highest_NQR_line_MHz": 7.98}, "Tl": {"Vzz_1e21_V_per_m2": 20.6, "asymmetry": 0.0}, "Bi": {"Vzz_1e21_V_per_m2": 7.09, "asymmetry": 0.0, "Vzz_axis": "along c", "isotope": "209Bi", "quadrupole_coupling_size_MHz": 72.3, "highest_NQR_line_MHz": 12.1}, "O": {"Vzz_1e21_V_per_m2": 8.85, "asymmetry": 0.26, "isotope": "17O", "quadrupole_coupling_size_MHz": 5.48, "highest_NQR_line_MHz": 1.62}}}, "ground_state": {"method": "r²SCAN", "program": "dft", "energy_above_hull_meV_per_atom": 99, "magnetic_order": "none"}, "notes_on_the_results": {"notes": ["By Löwdin's projections, Bi's p orbital along the axis of Vzz holds 0.60 electrons, and the two across it 0.57 each on average. These counts move charge from anions to cations, so they compare only between sites with like neighbours, and to about 0.03 electron. In our tests an imbalance of under 0.2 electron followed the gradient poorly."]}, "run_times": {"this_property": ["r²SCAN single point with electric field gradients (8 atoms, 6×6×6 k-mesh, 800 eV cutoff): 36 s on 4 vCPUs (Intel Xeon).", "r²SCAN single point (8 atoms, 6×6×6 k-mesh): 17 s on 4 vCPUs (Intel Xeon).", "Together these used 3.5 vCPU-minutes."]}}